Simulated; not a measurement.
{"formula": "Ba2IrGa", "space_group": "R3m", "property": "magnetic moments under pressure", "method": {"name": "r²SCAN+rVV10, from cells of slightly less and more volume with the shape and atoms relaxed, at 0 K", "program": "dft", "known_error": "In our tests of r²SCAN on three strongly magnetic metals, the net moment's fall with pressure was within 12% of the measured one in two of them, but three times too small in YFe₂, and in 29 crystals whose d ln m/d ln V was 1 or more, another meta-GGA found no magnetic order in half, and typically differed by a factor of two in the rest."}, "notes": ["Its molecules, chains or layers are only weakly bound to one another, so the modulus, and any slope per GPa, is rough.", "The values leave out spin–orbit coupling."], "caution": "The crystal's structure or ground state is in some doubt; see the notes after the results.", "values": {"log_moment_slope_with_log_volume": null, "hydrostatic_bulk_modulus_GPa": 17.8}, "structure": {"cell": {"a": 4.382, "c": 26.139}, "sites": [["Ba", "3a", 0, 0, 0], ["Ba", "3a", 0, 0, 0.1659], ["Ir", "3a", 0, 0, 0.4161], ["Ga", "3a", 0, 0, 0.7497]], "relaxed_in": "r²SCAN+rVV10", "starting_structure": "a calculated one from the Open Quantum Materials Database"}, "ground_state": {"method": "r²SCAN+rVV10", "program": "dft", "energy_above_hull_meV_per_atom": 0, "magnetic_order": "ferromagnetic", "kind_of_order_is_decided_in_this_method": false}, "notes_on_the_results": {"notes": ["With 2% less and more volume (steps of 0.02 in ln V), and the shape and atoms relaxed, in the same magnetic order, the pressure changes by +0.37 and −0.34 GPa, which is a bulk modulus of 17.8 GPa. Each 1% of volume changes a by 0.17% and c by 0.67%.", "The remaining notes are on the crystal's structure and ground state.", "The magnetic order is undecided, since no order with opposed spins was tried. DFT often gives a metal weak moments that the real one lacks, so this one's may not be real.", "A first run with spin–orbit coupling lost most or all of the spin moments, or their order. So the values with the coupling are from a repeat from larger moments, which ended with a free energy 1.2 meV per atom lower. The first runs, with the coupling and without it, were on the DFT code, and the repeats on 0.2.0."]}, "run_times": {"this_property": ["r²SCAN+rVV10 relaxation in a fixed cell, 7 runs (4 atoms, 1,728 k-points, spin-polarised): from 23 s to 91 s (both of those: 2 steps) on 16 vCPUs, summing to 6.4 min."]}}